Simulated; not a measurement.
{"formula": "ErCrO4(OH)", "space_group": "P2_1/c", "property": "electric field gradients and quadrupole couplings", "method": {"name": "r²SCAN", "program": "our DFT code", "known_error": "In our tests on 74 crystals, 83 quadrupole couplings of various elements lay typically 10% from the measured ones, and within 25% four times in five, though small ones can be far off."}, "notes": ["The gradients are for atoms at rest. Vzz is the tensor's principal value of largest size. A coupling is the size of eQVzz/h, for the isotope's tabulated quadrupole moment Q (Stone, IAEA, INDC(NDS)-0833, 2021). A site's number counts its element's sites in the structure's order.", "Our tests had no ²H. Where water or a CH₃, NH₃ or NH₄ group turns, a measured coupling is an average, and can be far smaller.", "Any hyperfine field from the 4f moments of Er is left out.", "The remaining notes are on the crystal's structure and ground state.", "Er is calculated as trivalent, with its 4f electrons held in the core, so their moment and levels are left out. Its PAW file is pslibrary's, regenerated with an added f projector that was set by agreement with VASP.", "The gap in r²SCAN is usually too narrow, but the 4f levels that are left out, above all Pr's and Tb's, can really lie inside a wide gap, and make the real one narrower still."], "caution": "Some of these results are doubtful; see the notes after them.", "values": {"sites": {"Er1": {"Vzz_1e21_V_per_m2": null}, "Er2": {"Vzz_1e21_V_per_m2": null}, "Cr1": {"Vzz_1e21_V_per_m2": -2.18, "asymmetry": 0.7, "isotope": "53Cr", "quadrupole_coupling_size_MHz": 7.91, "highest_NQR_line_MHz": 4.27}, "Cr2": {"Vzz_1e21_V_per_m2": 2.07, "asymmetry": 0.41, "isotope": "53Cr", "quadrupole_coupling_size_MHz": 7.51, "highest_NQR_line_MHz": 3.86}, "O1": {"Vzz_1e21_V_per_m2": 11.5, "asymmetry": 0.05, "Vzz_axis": "towards a neighbouring H", "isotope": "17O", "quadrupole_coupling_size_MHz": 7.15, "highest_NQR_line_MHz": 2.14}, "O2": {"Vzz_1e21_V_per_m2": 4.04, "asymmetry": 0.42, "Vzz_axis": "towards a neighbouring Cr", "isotope": "17O", "quadrupole_coupling_size_MHz": 2.5, "highest_NQR_line_MHz": 0.726}, "O3": {"Vzz_1e21_V_per_m2": 4.37, "asymmetry": 0.33, "Vzz_axis": "towards a neighbouring Cr", "isotope": "17O", "quadrupole_coupling_size_MHz": 2.7, "highest_NQR_line_MHz": 0.795}, "O4": {"Vzz_1e21_V_per_m2": 3.87, "asymmetry": 0.47, "Vzz_axis": "towards a neighbouring Cr", "isotope": "17O", "quadrupole_coupling_size_MHz": 2.39, "highest_NQR_line_MHz": 0.691}, "O5": {"Vzz_1e21_V_per_m2": 4.24, "asymmetry": 0.3, "Vzz_axis": "towards a neighbouring Cr", "isotope": "17O", "quadrupole_coupling_size_MHz": 2.63, "highest_NQR_line_MHz": 0.774}, "O6": {"Vzz_1e21_V_per_m2": 3.8, "asymmetry": 0.27, "Vzz_axis": "towards a neighbouring Cr", "isotope": "17O", "quadrupole_coupling_size_MHz": 2.35, "highest_NQR_line_MHz": 0.697}, "O7": {"Vzz_1e21_V_per_m2": 3.36, "asymmetry": 0.59, "Vzz_axis": "towards a neighbouring Cr", "isotope": "17O", "quadrupole_coupling_size_MHz": 2.08, "highest_NQR_line_MHz": 0.588}, "O8": {"Vzz_1e21_V_per_m2": 3.82, "asymmetry": 0.19, "Vzz_axis": "towards a neighbouring Cr", "isotope": "17O", "quadrupole_coupling_size_MHz": 2.36, "highest_NQR_line_MHz": 0.704}, "O9": {"Vzz_1e21_V_per_m2": 11.2, "asymmetry": 0.19, "Vzz_axis": "towards a neighbouring H", "isotope": "17O", "quadrupole_coupling_size_MHz": 6.96, "highest_NQR_line_MHz": 2.07}, "O10": {"Vzz_1e21_V_per_m2": 3.72, "asymmetry": 0.11, "Vzz_axis": "towards a neighbouring Cr", "isotope": "17O", "quadrupole_coupling_size_MHz": 2.3, "highest_NQR_line_MHz": 0.689}, "H1": {"Vzz_1e21_V_per_m2": 4.24, "asymmetry": 0.0, "isotope": "2H", "quadrupole_coupling_size_MHz": 0.293, "highest_NQR_line_MHz": 0.22}, "H2": {"Vzz_1e21_V_per_m2": 4.15, "asymmetry": 0.02, "isotope": "2H", "quadrupole_coupling_size_MHz": 0.287, "highest_NQR_line_MHz": 0.217}}}, "structure": {"cell": {"a": 8.072, "b": 11.291, "c": 11.055, "beta": 132.43}, "sites": [["Er", "4e", 0.2161, 0.0574, 0.3479], ["Er", "4e", 0.2613, 0.5732, 0.1809], ["Cr", "4e", 0.1348, 0.1724, 0.0018], ["Cr", "4e", 0.4034, 0.6905, 0.5392], ["O", "4e", 0.0326, 0.5491, 0.9038], ["O", "4e", 0.0558, 0.587, 0.6542], ["O", "4e", 0.0981, 0.1872, 0.4396], ["O", "4e", 0.1288, 0.1695, 0.1461], ["O", "4e", 0.2138, 0.619, 0.3632], ["O", "4e", 0.295, 0.7458, 0.6098], ["O", "4e", 0.3801, 0.1252, 0.0827], ["O", "4e", 0.3994, 0.0989, 0.8224], ["O", "4e", 0.4806, 0.0058, 0.6257], ["O", "4e", 0.4949, 0.1991, 0.4876], ["H", "4e", 0.0398, 0.1211, 0.6583], ["H", "4e", 0.4567, 0.5782, 0.8105]], "relaxed_in": "r²SCAN", "starting_structure": "a calculated one from the Materials Project"}, "ground_state": {"method": "r²SCAN", "program": "our DFT code", "energy_above_hull_meV_per_atom": 0, "magnetic_order_without_4f_moments": "none"}, "notes_on_the_results": {"notes": ["In 10²¹ V/m², Vzz comes out as +16.1 (asymmetry 0.81) at Er1 and +13.1 (asymmetry 0.44) at Er2. That isn't given as a value, since the 4f electrons are frozen as a round shell, which leaves out their own gradient.", "By Löwdin's projections, O1's p orbital along the axis of Vzz holds 1.50 electrons, and the two across it 1.77 each on average; O3's p orbital along the axis of Vzz holds 1.51 electrons, and the two across it 1.65 each on average; O9's p orbital along the axis of Vzz holds 1.49 electrons, and the two across it 1.77 each on average. These counts move charge from anions to cations, so they compare only between sites with like neighbours, and to about 0.03 electron. In our tests such counts followed large changes of a gradient, but not always those of about 10%.", "Where the asymmetry is near 1, Vzz's sign and axis say little."]}, "run_times": {"this_property": ["Our DFT code, r²SCAN single point with electric field gradients (64 atoms, 60 k-points): 1.7 min on 16 vCPUs (Intel Xeon).", "Our DFT code, r²SCAN single point (64 atoms, 60 k-points): 57 s on 16 vCPUs (AMD EPYC).", "Together these used 42 vCPU-minutes."]}}